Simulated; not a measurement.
{"formula": "Sc5Mg2Ir2Au", "space_group": "P4/mbm", "property": "Mössbauer parameters", "of": {"nucleus": "193Ir"}, "method": {"name": "r²SCAN", "program": "dft", "known_error": "These runs use's own PAW data, which differ from the ground state's."}, "notes": ["Spin–orbit coupling is left out, which can move the gradients at and beside Ir and Au. In our tests it moved some heavy elements' by next to nothing, and Bi's in Bi₂Se₃ by over half."], "structure": {"cell": {"a": 10.987, "c": 3.487}, "sites": [["Sc", "2c", 0, 0.5, 0.5], ["Sc", "8j", 0.0726, 0.2014, 0.5], ["Mg", "4g", 0.1741, 0.6741, 0], ["Ir", "4g", 0.3686, 0.8686, 0], ["Au", "2a", 0, 0, 0]], "relaxed_in": "r²SCAN", "starting_structure": "a calculated one from the Alexandria database"}, "values": {"sites": {"Ir": {"isomer_shift_mm_per_s": 2.92, "quadrupole_splitting_mm_per_s": 3.23, "Vzz_1e21_V_per_m2": 19.3, "asymmetry": 0.72, "Vzz_axis": "along c"}}}, "ground_state": {"method": "r²SCAN", "program": "dft", "energy_above_hull_meV_per_atom": 86, "magnetic_order": "none"}, "notes_on_the_results": {"notes": ["The parameters are for atoms at rest. Velocities are for the γ ray of 73 keV. The splitting has the sign of eQVzz, for the ground level's tabulated quadrupole moment Q of +751 mb (Stone, IAEA, INDC(NDS)-0833, 2021).", "By Löwdin's projections in the DFT code, Ir's d orbitals hold 8.26 electrons, and dxy + dx²−y² − (dxz + dyz)/2 − dz² is +0.04, with z along the axis of Vzz. These counts move charge from anions to cations, so they compare only between sites with like neighbours, and to about 0.03 electron. A positive imbalance makes Vzz more positive, but uneven p orbitals, which aren't counted, often outweigh it.", "The isomer shift is against Ir metal, from the density at the nucleus by a straight line that is fitted to the measured shifts of 7 sites. So few sites make the known error itself unsure, and five of them are complex ions, which we calculated in salts of our own choice."]}, "run_times": {"this_property": ["r²SCAN single point with electric field gradients (20 atoms, 450 k-points): 4.2 min on 4 vCPUs (Intel Xeon).", "r²SCAN single point with electric field gradients on a coarser k-mesh as a check (20 atoms, 224 k-points): 2.1 min on 4 vCPUs (Intel Xeon).", "r²SCAN single point (20 atoms, 224 k-points): 32 s on 16 vCPUs (Intel Xeon).", "Together these used 34 vCPU-minutes."]}}